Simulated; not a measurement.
{"formula": "YCu2Si2", "space_group": "I4/mmm", "property": "surface energy and work function", "of": {"face": "(0 0 1)", "terminations": ["Y, with Si at 1.17 Å beneath it as cut", "Si, with 2 Cu at 1.31 Å beneath it as cut"]}, "method": {"name": "r²SCAN on a slab", "program": "dft", "known_error": "In our r²SCAN tests, work functions were 0.2 eV too low on average and up to 0.7 (37 faces of 16 crystals), and five elements' mean surface energies within 21% of measurement; compounds' are untested."}, "notes": ["The surface stress is rough: in our test on one face of a metal, it went from 0.8 to 1.9 N/m with the mesh and the thickness.", "The cut breaks 25.5 Y–Cu (3.17 Å), 25.5 Y–Si (3.04 Å) and 6.4 Si–Si (2.35 Å) bonds per nm², for the two new faces together.", "The slab's two sides differ, so its energy and stress are their means, and any pair of numbers is in the order of the terminations.", "The slab is bare and stoichiometric. A learned potential (PET-OMat) chose its cut and starting positions, from which r²SCAN relaxed it, with its middle held. A reconstruction may have been missed, and no other thickness was tried."], "structure": {"cell": {"a": 3.963, "c": 9.922}, "sites": [["Y", "2a", 0, 0, 0], ["Cu", "4d", 0, 0.5, 0.25], ["Si", "4e", 0, 0, 0.3816]], "relaxed_in": "r²SCAN", "starting_structure": "a calculated one from the Materials Project", "slab": {"atoms": 15, "thickness_A": 14.9, "surface_cell": {"a": 3.96, "b": 3.96, "gamma": 90.0}}}, "values": {"mean_surface_energy_J_per_m2": 2.0, "work_function_eV": [2.29, 4.78], "mean_tensile_surface_stress_averaged_over_directions_N_per_m": -0.5, "outer_atoms_move_out_from_slab_middle_A": [{"Y": -0.34}, {"Si": -0.17}]}, "ground_state": {"method": "r²SCAN", "program": "dft", "energy_above_hull_meV_per_atom": 0, "magnetic_order": "none"}, "notes_on_the_results": {"notes": ["Another cut of this face gives 1.96 J/m²."]}, "run_times": {"this_property": ["The learned potential PET-OMat, first guess at the structure, which DFT may not use (5 atoms): 13 s on 4 vCPUs (Intel Xeon).", "The learned potential PET-OMat, screening and relaxations of candidate slabs, 3 runs (at most 112 atoms): from 28 s (1 face) to 2.4 min (13 faces) on 16 vCPUs, summing to 3.3 min.", "r²SCAN relaxation in a fixed cell, 5 runs (cell with vacuum): from 15 s (15 atoms, 100 k-points, 4 steps) to 57 s (30 atoms, 50 k-points, 5 steps) on 16 vCPUs (AMD EPYC), summing to 3.3 min.", "r²SCAN single point, 6 runs: from 17 s (10 atoms, 1,372 k-points) to 57 s (40 atoms, 84 k-points, cell with vacuum) on 16 vCPUs (AMD EPYC), summing to 3.8 min.", "r²SCAN single point, 4 runs: from 13 s (5 atoms, 14×14×14 k-mesh) to 46 s (5 atoms, 3,528 k-points) on 4 vCPUs (AMD EPYC), summing to 2.4 min.", "Together these used 2.9 vCPU-hours.", "These runs were for 5 cuts of its faces together."]}}